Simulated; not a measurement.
{"formula": "AgCuCdSnSe4", "space_group": "I-4", "property": "point defect", "of": {"defect": "Mg on Cu's site"}, "method": {"name": "HSE06 supercell at one k-point, with the atoms held where r²SCAN+rVV10 left them after a search in PBEsol, and corrected for its size", "program": "VASP 6.6.1, with our DFT code for the band gap and the permittivities, and pydefect 0.10.1 for the correction", "known_error": "Twenty donors' levels were 0.13 eV from measured ones on average, but the eight deeper than 0.1 eV were 0.3 off and the worst 1.2; those tests had no host whose gap r²SCAN closes."}, "notes": ["Charges from +1 to −1 were calculated, in a supercell of 48 atoms whose images lie 11.0 Å apart. There, at one mean-value k-point, away from Γ, VASP relaxed ten defect structures with PBEsol, and then, with r²SCAN+rVV10, the best at each charge that the defect held. A relaxation stops, often at its first step in the second functional, once it is predicted to gain under 4 meV more in the first or 8 meV in the second, and that gain is counted. One that runs out of steps may have up to 50 meV left. The size correction (after Kumagai and Oba) uses a static permittivity of 12.7 to 14.7 by axis, from our DFT code's perturbation theory with r²SCAN. That functional gives this crystal next to no gap, so the permittivity is a rough one, from a coarse k-mesh that avoids the points of high symmetry.", "A shallow level's depth isn't the hybrid's own, since the model takes its mass and permittivity from the study in r²SCAN.", "The values leave out spin–orbit coupling.", "The remaining notes are on the crystal's structure and ground state.", "r²SCAN+rVV10 puts Cu's and Ag's filled d levels too high, so such a compound's gap is typically 0.6 to 1.1 eV too narrow, and can close."], "caution": "Some of these results are doubtful; see the notes after them.", "structure": {"cell": {"a": 5.824, "c": 12.162}, "sites": [["Ag", "2a", 0, 0, 0], ["Cu", "2c", 0, 0.5, 0.25], ["Cd", "2b", 0, 0, 0.5], ["Sn", "2d", 0, 0.5, 0.75], ["Se", "8g", 0.2362, 0.2599, 0.1341]], "relaxed_in": "r²SCAN+rVV10", "starting_structure": "a calculated one from the Open Quantum Materials Database"}, "values": {"host_band_gap_eV": 0.61, "stable_charges": [1, 0], "transition_levels": [{"charges": "+1/0", "above_valence_band_eV": 0.61, "below_conduction_band_eV": 0.0, "kind": "shallow donor"}]}, "ground_state": {"method": "r²SCAN+rVV10", "program": "our DFT code", "energy_above_hull_meV_per_atom": 24, "magnetic_order": "none"}, "notes_on_the_results": {"notes": ["VASP then ran HSE06 on two of the defect's structures and on the perfect cell, with the atoms held. Those are the states that were stable in r²SCAN or might become so, and the hybrid hasn't tested any other charge. The valence-band top is the perfect cell's highest level, moved by r²SCAN's step from its k-point to the true top, and the gap of 0.6 eV is HSE06's by our DFT code.", "As the Fermi level rises through the gap, the defect's charge goes from +1 to 0. (+1/0) is shallow: no deeper state of its electron was found, and a hydrogen-like model with a calculated band mass of 0.071 free-electron masses binds it by under 0.01 eV. No negative state was found to be stable in the gap.", "Counting from the valence-band top, the study from r²SCAN+rVV10's energies, in the same gap, has (+1/0) shallow, under 0.01 eV from the conduction-band bottom by a hydrogen-like model.", "At a charge of +1, it has 4 Se at 2.56 Å, where Cu had 4 Se at 2.42 Å.", "In HSE06 some of the charge is in a band at a charge of 0, so that state is left out.", "At a charge of −1 the extra electrons spread widely from each of the search's usual starting structures that settled in PBEsol, whose conduction band lies too low. So four distorted starting structures were relaxed again at a k-point where that band lies 0.28 eV higher. None gave a settled structure with those electrons localised in the gap. A DX centre isn't ruled out.", "These further numbers aren't settled. A state at a charge of 0 isn't counted, since some of the charge is in a band. If it is counted, then by HSE06's own states, at +1 and 0, (+1/0) lies 0.91 eV inside the conduction band. The energy of so spread an electron depends on the cell. At its one k-point, the perfect crystal's lowest empty level lies 1.10 eV above the conduction-band bottom, and the electron gains up to 0.11 eV by exchange with itself.", "With so narrow a gap in r²SCAN the bands are far from parabolic, so the band mass is rough, and so is a shallow level's depth. Only the nearest neighbours are listed, so longer bonds may be left out.", "In r²SCAN+rVV10 the crystal's bands meet or nearly do, so its step to the valence-band top is rough."]}, "run_times": {"this_property": ["Our DFT code, r²SCAN single point, 2 runs (8 atoms): 13 s (4×4×4 k-mesh) and 39 s (432 k-points) on 4 vCPUs (AMD EPYC).", "Our DFT code, r²SCAN single point with band energies, 2 runs (8 atoms, 245 k-points): 19 s (bands at 150 k-points) and 34 s (bands at 542 k-points) on 16 vCPUs (AMD EPYC).", "Our DFT code, r²SCAN single point with band energies, 2 runs (8 atoms): 13 s (5×5×5 k-mesh, bands at 4 k-points) and 25 s (245 k-points, bands at 3 k-points) on 4 vCPUs (AMD EPYC).", "Our DFT code, HSE06 single point, 2 runs (8 atoms, 75 k-points): 51 to 62 s each on 16 vCPUs (AMD EPYC).", "Our DFT code, HSE06 single point with band energies (8 atoms, 75 k-points, bands at 3 k-points): 1.8 min on 16 vCPUs (AMD EPYC).", "Our DFT code, r²SCAN DFPT permittivity and Born charges with their ground state (8 atoms, 4×4×4 k-mesh): 3.4 min on 16 vCPUs (AMD EPYC).", "Our DFT code, r²SCAN DFPT Γ-point phonons with their ground state (8 atoms, 4×4×4 k-mesh): 12 min on 16 vCPUs (AMD EPYC).", "pydefect, finite-size charge corrections, 10 runs: 2 to 4 s each on 4 vCPUs (AMD EPYC), summing to 27 s.", "Its runs, timed or not, include those on the perfect crystal, and the semilocal search for the defect's structures."]}}